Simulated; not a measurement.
{"formula": "Ba3Ru2O7", "space_group": "I4/mmm", "property": "surface energy and work function", "of": {"face": "(0 0 1)", "termination": "O, with Ba at 0.12 Å beneath it as cut"}, "method": {"name": "r²SCAN on a slab", "program": "dft", "known_error": "In our r²SCAN tests on four faces of Fe and Ni, work functions were 0.25 to 1.0 eV too low, and Fe's mean surface energy matched measurement; other magnets' are untested."}, "notes": ["The slab was started in the crystal's magnetic order, and no other was tried at the face.", "The surface stress is rough: in our test on one face of a metal, it went from 0.8 to 1.9 N/m with the mesh and the thickness.", "The moments are sizes, for each element's outermost atoms, however deep those lie. Each is within a sphere whose radius is about 0.4 of its atom's shortest bond, so a change in that bond at the face changes the value by that alone.", "The cut breaks 12.3 Ba–O (2.72 Å) bonds per nm², for the two new faces together.", "The slab is bare and stoichiometric. A learned potential (PET-OMat) chose its cut and starting positions, from which r²SCAN relaxed it. A reconstruction may have been missed, and no other thickness was tried.", "The remaining notes are on the crystal's structure and ground state.", "Without a U, r²SCAN can turn an insulating oxide or halide with moments into a metal.", "r²SCAN can give a metal moments that are too large, or that the real one lacks, and can choose the wrong order."], "caution": "Some of these results are doubtful; see the notes after them.", "values": {"surface_energy_J_per_m2": 0.44, "work_function_eV": 1.63, "tensile_surface_stress_averaged_over_directions_N_per_m": 1.2, "outer_atoms_move_out_from_slab_middle_A": {"O": -0.01}, "moment_within_spheres_of_topmost_atoms_μB": {"Ru": 1.15}, "their_moment_within_spheres_in_the_crystal_μB": {"Ru": 1.14}}, "structure": {"cell": {"a": 4.032, "c": 21.226}, "sites": [["Ba", "2a", 0, 0, 0], ["Ba", "4e", 0, 0, 0.1833], ["Ru", "4e", 0, 0, 0.4051], ["O", "2b", 0, 0, 0.5], ["O", "4e", 0, 0, 0.3112], ["O", "8g", 0, 0.5, 0.095]], "relaxed_in": "r²SCAN", "starting_structure": "a calculated one, made by putting other elements into a structure from the Materials Project or the Crystallography Open Database and relaxing it with the learned potential PET-OMat", "slab": {"atoms": 12, "thickness_A": 10.6, "surface_cell": {"a": 4.03, "b": 4.03, "gamma": 90.0}}}, "ground_state": {"method": "r²SCAN", "program": "dft", "energy_above_hull_meV_per_atom": 10, "magnetic_order": "ferromagnetic", "kind_of_order_is_decided_in_this_method": false}, "notes_on_the_results": {"notes": ["Those differ slightly, which adds to the error of any difference between the runs, and can by itself fail a check.", "The remaining notes are on the crystal's structure and ground state.", "The magnetic order is undecided, since the lowest states are too close to rank with confidence.", "The ground state leaves out spin–orbit coupling, which is strong on Ru, and can change or remove the moments, and with them the order and any gap."]}, "run_times": {"this_property": ["The learned potential PET-OMat, first guess at the structure, which DFT may not use (12 atoms): 11 s on 4 vCPUs (AMD EPYC).", "The learned potential PET-OMat, screening and relaxations of candidate slabs, 4 runs: from 94 s (at most 96 atoms, 1 face) to 3.9 min (at most 96 atoms, 12 faces) on 16 vCPUs, summing to 9.2 min.", "r²SCAN relaxation in a fixed cell (12 atoms, 81 k-points, spin-polarised, cell with vacuum, 4 steps): 24 s on 4 vCPUs (Intel Xeon 6975P-C).", "r²SCAN relaxation in a fixed cell (72 atoms, 20 k-points, spin-polarised, cell with vacuum, 6 steps): 11 s on one H100 GPU.", "r²SCAN relaxation in a fixed cell, 2 runs (spin-polarised, cell with vacuum, 7 steps): 2.5 min (72 atoms, 18 k-points) and 8.0 min (36 atoms, 27 k-points) on 16 vCPUs.", "r²SCAN single point, 2 runs (12 atoms, spin-polarised): 28 s (196 k-points, cell with vacuum) and 3.2 min (1,372 k-points) on 4 vCPUs.", "r²SCAN single point, 7 runs (spin-polarised): from 48 s (12 atoms, 1,330 k-points) to 3.7 min (72 atoms, 35 k-points, cell with vacuum) on 16 vCPUs (AMD EPYC), summing to 16 min.", "r²SCAN relaxation in a fixed cell (36 atoms, 27 k-points, spin-polarised, cell with vacuum, 10 steps): 29 min on 16 vCPUs (Intel Xeon).", "Together these used 18 vCPU-hours and 11 s of an H100.", "These runs were for 5 cuts of its faces together."]}}